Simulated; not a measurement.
{"formula": "Sr3Pd2Sn3", "space_group": "C2/m", "property": "relaxed structure and formation energy", "method": {"name": "r²SCAN", "program": "dft", "known_error": "On alloys and other crystals with few anions or none in our tests, it missed measured formation enthalpies by 0.05 eV per atom and volumes by 1.5% on average. Its competing phases and elements may have used any of our builds. Put on one zero, their energies agreed within 0.13 meV per atom in nine of ten, but about one magnetic run in fifty ended in another state."}, "notes": ["A learned potential took the relaxation's first steps, and DFT finished it. No distortion of lower symmetry was looked for, except any that an order of spins or orbitals brings, so the crystal may be unstable against one.", "The values with spin–orbit coupling rest on a further run, with no atom moved. All the others leave it out.", "The hull is built from a list of measured and predicted phases of these elements, in the same method. Most of those were relaxed by a learned potential and then loosely by DFT, which in a few left the potential's cell as it was.", "In our tests the cohesive energies of 22 transition metals missed by 0.4 eV per atom on average, and a compound carries its elements' errors in proportion.", "The states at the Fermi level are averaged over about 0.1 eV.", "A label such as Sr1 counts that element's sites, in the structure's order.", "The formation energy is relative to fcc Sr (ferromagnetic in r²SCAN, unlike the real metal; the moments lower that metal by about 8 meV per Sr atom), fcc Pd (ferromagnetic in r²SCAN, unlike the real metal; the moments lower that metal by about 10 meV per Pd atom) and grey Sn.", "r²SCAN puts grey tin, the reference for Sn, about 0.1 eV per atom too far below white tin, the metal (against the real difference in Mehl et al., arXiv:2010.07168). So a metal's formation energy can be about 0.1 eV too high for each Sn atom, as our fit to measured intermetallics also finds, with a wide scatter. That changes its energy above the hull only where elemental Sn is a competing phase."], "structure": {"cell": {"a": 17.484, "b": 4.7, "c": 5.596, "beta": 100.57}, "sites": [["Sr", "2a", 0, 0, 0], ["Sr", "4i", 0.155, 0, 0.573], ["Pd", "4i", 0.2173, 0, 0.0944], ["Sn", "2d", 0, 0.5, 0.5], ["Sn", "4i", 0.3561, 0, 0.9302]], "relaxed_in": "r²SCAN", "before_relaxation": {"source": "a calculated one from the Alexandria database", "space_group": "C2/m", "cell": {"a": 17.528, "b": 4.732, "c": 5.64, "beta": 100.41}, "sites": [["Sr", "2a", 0, 0, 0], ["Sr", "4i", 0.1559, 0, 0.5751], ["Pd", "4i", 0.2173, 0, 0.0982], ["Sn", "2d", 0, 0.5, 0.5], ["Sn", "4i", 0.357, 0, 0.9297]]}}, "values": {"formation_energy_eV_per_atom": -0.739, "energy_above_hull_meV_per_atom": 65, "cohesive_energy_eV_per_atom": 3.66, "band_gap_eV": 0.0, "states_at_fermi_level_per_eV_per_atom": 0.51, "unenhanced_sommerfeld_coefficient_mJ_per_K2_per_mol_of_atoms": 1.2, "density_g_per_cm3": 6.11, "volume_Å3_per_atom": 28.25, "magnetic_order": "none", "formation_energy_with_spin_orbit_eV_per_atom": -0.739, "band_gap_with_spin_orbit_eV": 0.0, "states_at_fermi_level_with_spin_orbit_per_eV_per_atom": 0.52, "dimensions_of_bonding": 3, "is_polar": false, "nearest_neighbours_Å": {"Pd–Sn": 2.67, "Sr–Pd": 2.92, "Sr–Sn": 3.41}, "neighbours": {"Sr1": "8 Sn (4 at 3.41 and 4 at 3.65 Å), 2 Pd at 3.74 Å and 4 Sr (2 at 3.80 and 2 at 3.93 Å)", "Sr2": "4 Pd (1 at 2.92, 1 at 3.07 and 2 at 3.53 Å, the nearest two 138° apart), 7 Sn at 3.55 to 3.71 Å and 2 Sr at 3.80 and 3.93 Å", "Pd": "3 Sn (2 at 2.67 and 1 at 2.75 Å), 2 Pd at 2.90 Å and 5 Sr (2 at 2.92 to 3.07 and 3 at 3.53 to 3.74 Å)", "Sn1": "8 Sr (4 at 3.55 and 4 at 3.65 Å)", "Sn2": "3 Pd (2 at 2.67 and 1 at 2.75 Å), 7 Sr at 3.41 to 3.71 Å and 2 Sn at 3.68 and 3.79 Å"}, "lowest_mixture_of_other_formulas": [{"formula": "SrPdSn", "space_group": "P2_1/c", "share_of_atoms": 0.75, "formation_energy_eV_per_atom": -0.808, "structure_is_from": "Alexandria"}, {"formula": "SrSn", "space_group": "Cmcm", "share_of_atoms": 0.25, "formation_energy_eV_per_atom": -0.795, "structure_is_from": "the Materials Project"}], "energy_above_that_mixture_meV_per_atom": 65}, "notes_on_the_results": {"notes": ["Another structure of this formula, one from Alexandria in space group Cmcm, lies 21 meV per atom below the crystal. That structure has a formation energy of −0.760 eV per atom and 27.5 Å³ per atom, and is listed with 16 atoms in its primitive cell. On its own mesh of k-points, that structure's gap is zero in r²SCAN.", "No moments survive from a start with parallel spins."]}, "run_times": {"relaxation_and_ground_state": ["The learned potential PET-MAD, first guess at the structure, which DFT may not use (8 atoms): 11 s on 4 vCPUs (Intel Xeon).", "r²SCAN single point, 2 runs (8 atoms): 22 s (160 k-points, light settings) and 29 s (48 k-points, spin-polarised) on 4 vCPUs (Intel Xeon).", "r²SCAN single point, 2 runs (8 atoms): 6 s (160 k-points, spin-polarised, light settings) and 16 s (405 k-points) on 16 vCPUs (Intel Xeon).", "r²SCAN relaxation, 2 runs (8 atoms): 13 s (405 k-points, 4 steps) and 19 s (196 k-points, 5 steps) on 16 vCPUs.", "r²SCAN single point with band energies (8 atoms, 240 k-points, bands at 282 k-points): 11 s on 16 vCPUs (Intel Xeon).", "r²SCAN single point with density of states (8 atoms, 100 k-points, 800-point k-mesh for the density of states): 18 s on 16 vCPUs (Intel Xeon).", "r²SCAN+SOC single point with density of states (8 atoms, 100 k-points, 800-point k-mesh for the density of states): 22 s on 16 vCPUs (AMD EPYC).", "Together these used 32 vCPU-minutes."]}}